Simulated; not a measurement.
{"material": "amorphous Sc₀.₈Nb₀.₂O₁.₂₄N₀.₃₁ on 4H-SiC", "family": "amorphous insulators on GaN and silicon carbide", "design": {"channel": "4H-SiC", "host": "Sc", "guest": "Nb", "share": 0.2, "nitrogen": 0.2}, "what": "one cell of amorphous Sc₀.₈Nb₀.₂O₁.₂₄N₀.₃₁", "formula": "Nb8Sc32N12O50", "method": "Quenched from the melt with the learned potential PET-MAD, which also gave the vibrations, and relaxed with its cell in r²SCAN (our DFT code). The gap with vibrations is from one snapshot, so its difference from the gap at rest is noisy. A gap is at Γ. It passes over one filled level for every 20 anions, and up to as many empty ones that are spread over fewer than ten atoms. The optical permittivity is from r²SCAN in VASP.", "check_against_measurements": {"summary": "Barriers for holes were compared with 18 photoemission values from three groups, mostly of simple oxides on GaN. A change of insulator within one group's values was 0.63 eV off, against 1.03 eV for predicting no change, but among the metal oxides alone it was hardly better than predicting no change. Barriers for electrons failed the same check (1.6 eV off, no better than no change), and oxynitrides, the interface's own dipole and the other properties are unchecked.", "properties": {"barrier for holes": {"bar": "missed, with an error in a change of 0.63 eV, where 0.5 was allowed and predicting no change gives 1.03", "least_change_taken_as_resolved": "0.65 eV"}}, "failed": {"barrier for electrons": "an error in a change of 1.63 eV, against a bar of 0.50 and 1.60 for predicting no change"}}, "known_limit": "Against 12 measured cases on GaN and SiC, ten of this method's conduction edges were within about 0.8 eV, as often high as low. MgO's was about 3 eV too low, and that of an oxide of Al and Ti 1.5 eV too high. So a change in the barrier for electrons between insulators was no better than predicting none.", "caveats": ["By our own rule, a cell is partly crystallised if its cations' strongest Bragg peak is over half a perfect crystal's. Glassy ones have 0.15 to 0.4 of it, and some lie between.", "The hybrid's gaps of these glasses can miss those of real films by about 2 eV either way. Silica's is 9.9 eV against a measured 8.9 (Afanas'ev and Stesmans, 2000), and MgO's barriers on GaN are 2.3 eV for holes and 0.1 for electrons, against a measured 1.2 and 2.8 (Supardan and colleagues, 2019)."], "quench_ps": 13.8, "partly_crystallised": false, "gap_ev": {"r2scan": 3.417, "hse06": 4.343, "dielectric_dependent_pbe0": 4.791, "dielectric_dependent_pbe0_with_vibrations": 4.625}, "cations": {"Nb": {"anions_around": 5.375, "median_bond_angstrom": 1.999}, "Sc": {"anions_around": 5.781, "median_bond_angstrom": 2.12}}, "largest_force_left_ev_angstrom": 0.053, "structure_from_learned_potential": {"lattice_angstrom": [[11.042, 0.0, 0.0], [0.0, 11.042, 0.0], [0.0, 0.0, 11.042]], "sites_fractional": [["O", 0.0967, 0.3236, 0.142], ["Sc", 0.7931, 0.7003, 0.8152], ["Sc", 0.1119, 0.2223, 0.2984], ["Sc", 0.8056, 0.8542, 0.072], ["O", 0.4823, 0.0068, 0.2216], ["O", 0.5903, 0.2433, 0.5494], ["O", 0.4854, 0.9793, 0.4781], ["Sc", 0.5872, 0.6747, 0.0275], ["Nb", 0.0573, 0.0491, 0.0773], ["Sc", 0.8282, 0.5688, 0.1303], ["O", 0.4468, 0.1515, 0.0357], ["N", 0.805, 0.8858, 0.875], ["Sc", 0.4961, 0.3679, 0.6463], ["Sc", 0.7223, 0.3969, 0.8237], ["O", 0.3312, 0.407, 0.5376], ["O", 0.3091, 0.3196, 0.8804], ["O", 0.7907, 0.8451, 0.4209], ["O", 0.9683, 0.5558, 0.2613], ["Sc", 0.1185, 0.5049, 0.1551], ["O", 0.7583, 0.3966, 0.0129], ["Sc", 0.1143, 0.9377, 0.3571], ["Nb", 0.8096, 0.1364, 0.2896], ["O", 0.2321, 0.7054, 0.5482], ["O", 0.8215, 0.2623, 0.7501], ["N", 0.7634, 0.0009, 0.1925], ["Sc", 0.4492, 0.1817, 0.8606], ["O", 0.0356, 0.3691, 0.8754], ["Sc", 0.5896, 0.5962, 0.3517], ["O", 0.8668, 0.3772, 0.5486], ["Sc", 0.0698, 0.5664, 0.8684], ["N", 0.0065, 0.8959, 0.0297], ["O", 0.6444, 0.4773, 0.6664], ["Sc", 0.6119, 0.0834, 0.1035], ["N", 0.3142, 0.2496, 0.3325], ["O", 0.2837, 0.8858, 0.3773], ["N", 0.1879, 0.0977, 0.4708], ["O", 0.473, 0.0241, 0.76], ["Sc", 0.9393, 0.3322, 0.0324], ["O", 0.0356, 0.7928, 0.2938], ["O", 0.2137, 0.0423, 0.2084], ["N", 0.1215, 0.2194, 0.6872], ["Sc", 0.2786, 0.5625, 0.6372], ["Sc", 0.8444, 0.9579, 0.5574], ["O", 0.4236, 0.5127, 0.7432], ["Sc", 0.064, 0.7227, 0.6091], ["O", 0.9035, 0.2958, 0.2851], ["Nb", 0.3543, 0.408, 0.3587], ["O", 0.7674, 0.6678, 0.9925], ["O", 0.2549, 0.5133, 0.2769], ["Nb", 0.2261, 0.2428, 0.5523], ["O", 0.5627, 0.3024, 0.8062], ["N", 0.4807, 0.5019, 0.0046], ["Sc", 0.9515, 0.436, 0.3978], ["N", 0.9862, 0.7256, 0.7916], ["O", 0.8591, 0.514, 0.7674], ["O", 0.4729, 0.603, 0.5042], ["O", 0.8953, 0.1136, 0.4746], ["N", 0.9628, 0.1512, 0.9754], ["O", 0.2101, 0.5339, 0.001], ["Sc", 0.6315, 0.9211, 0.3285], ["O", 0.5121, 0.426, 0.2975], ["O", 0.7232, 0.71, 0.6449], ["O", 0.107, 0.3419, 0.445], ["O", 0.2028, 0.079, 0.9735], ["O", 0.1105, 0.5113, 0.6892], ["Sc", 0.8047, 0.0909, 0.8258], ["Sc", 0.7718, 0.2178, 0.5664], ["Sc", 0.3471, 0.0079, 0.0749], ["Sc", 0.5867, 0.9079, 0.8758], ["N", 0.6995, 0.0501, 0.6541], ["O", 0.648, 0.0801, 0.9241], ["Nb", 0.349, 0.4895, 0.9067], ["Sc", 0.1439, 0.225, 0.8752], ["O", 0.4353, 0.7923, 0.6595], ["Nb", 0.5385, 0.0809, 0.6066], ["O", 0.1638, 0.9063, 0.7537], ["Sc", 0.0987, 0.0236, 0.6339], ["O", 0.6882, 0.0902, 0.4009], ["O", 0.6451, 0.5597, 0.1698], ["Nb", 0.9813, 0.8879, 0.8476], ["Sc", 0.3185, 0.8229, 0.7958], ["O", 0.9953, 0.076, 0.2514], ["Sc", 0.795, 0.5547, 0.5808], ["N", 0.9424, 0.0111, 0.7223], ["O", 0.3838, 0.2031, 0.6441], ["O", 0.397, 0.8863, 0.9458], ["O", 0.5363, 0.7684, 0.3423], ["O", 0.6825, 0.2302, 0.1888], ["O", 0.026, 0.8872, 0.523], ["Sc", 0.9838, 0.3726, 0.6964], ["O", 0.8097, 0.7323, 0.2095], ["O", 0.2609, 0.6482, 0.8165], ["O", 0.6166, 0.8577, 0.0517], ["Sc", 0.3963, 0.7816, 0.4764], ["Sc", 0.3552, 0.0523, 0.3484], ["Nb", 0.9027, 0.7198, 0.3626], ["N", 0.9575, 0.6234, 0.4996], ["O", 0.5886, 0.7168, 0.8478], ["Sc", 0.5974, 0.3927, 0.1261], ["O", 0.9772, 0.525, 0.0312], ["O", 0.7565, 0.5633, 0.3996], ["Sc", 0.5518, 0.6508, 0.6758]]}, "structure_after_r2scan": {"lattice_angstrom": [[11.009, 0.277, -0.093], [0.277, 11.152, 0.04], [-0.093, 0.04, 11.02]], "sites_fractional": [["O", 0.0969, 0.3164, 0.1456], ["Sc", 0.792, 0.7024, 0.8186], ["Sc", 0.1372, 0.2111, 0.2918], ["Sc", 0.8068, 0.8529, 0.0679], ["O", 0.471, 0.9941, 0.2076], ["O", 0.587, 0.2527, 0.5246], ["O", 0.4804, 0.9758, 0.4816], ["Sc", 0.5865, 0.6816, 0.0304], ["Nb", 0.0334, 0.0514, 0.0793], ["Sc", 0.8257, 0.575, 0.1429], ["O", 0.4267, 0.1375, 0.0184], ["N", 0.7947, 0.8877, 0.8691], ["Sc", 0.5002, 0.3716, 0.6397], ["Sc", 0.7236, 0.4036, 0.827], ["O", 0.3266, 0.4088, 0.5327], ["O", 0.3281, 0.3245, 0.8769], ["O", 0.8029, 0.8403, 0.4346], ["O", 0.9737, 0.5548, 0.2712], ["Sc", 0.1189, 0.4947, 0.1548], ["O", 0.7506, 0.4014, 0.0152], ["Sc", 0.1171, 0.9398, 0.357], ["Nb", 0.7922, 0.1363, 0.2812], ["O", 0.2361, 0.7143, 0.5686], ["O", 0.8277, 0.2698, 0.7567], ["N", 0.7677, 0.0014, 0.1834], ["Sc", 0.471, 0.177, 0.8491], ["O", 0.0319, 0.3536, 0.8906], ["Sc", 0.5975, 0.5899, 0.3595], ["O", 0.8847, 0.3843, 0.5548], ["Sc", 0.0508, 0.5554, 0.8731], ["N", 0.9985, 0.8957, 0.029], ["O", 0.6573, 0.4671, 0.6553], ["Sc", 0.5943, 0.0716, 0.0994], ["N", 0.3296, 0.2404, 0.333], ["O", 0.2868, 0.8792, 0.3753], ["N", 0.1955, 0.0974, 0.4754], ["O", 0.4835, 0.0247, 0.743], ["Sc", 0.9261, 0.3275, 0.0504], ["O", 0.0421, 0.7919, 0.3027], ["O", 0.2087, 0.044, 0.2106], ["N", 0.1359, 0.2193, 0.6944], ["Sc", 0.2686, 0.5571, 0.6409], ["Sc", 0.8381, 0.9872, 0.5392], ["O", 0.427, 0.5105, 0.739], ["Sc", 0.0685, 0.7584, 0.6169], ["O", 0.8684, 0.3122, 0.251], ["Nb", 0.3646, 0.3983, 0.358], ["O", 0.7714, 0.6742, 0.0008], ["O", 0.2612, 0.5008, 0.2713], ["Nb", 0.2289, 0.2415, 0.5506], ["O", 0.5774, 0.3022, 0.7972], ["N", 0.4829, 0.5105, 0.0058], ["Sc", 0.9358, 0.4135, 0.383], ["N", 0.9852, 0.7272, 0.7947], ["O", 0.8663, 0.5172, 0.7795], ["O", 0.4778, 0.5993, 0.5051], ["O", 0.8695, 0.1516, 0.463], ["N", 0.9189, 0.1484, 0.9952], ["O", 0.2031, 0.5208, 0.997], ["Sc", 0.6654, 0.8884, 0.3141], ["O", 0.5217, 0.4258, 0.3013], ["O", 0.7198, 0.7019, 0.6491], ["O", 0.1054, 0.3305, 0.432], ["O", 0.1765, 0.0804, 0.9746], ["O", 0.1187, 0.491, 0.7098], ["Sc", 0.7954, 0.0992, 0.8273], ["Sc", 0.7627, 0.2494, 0.5784], ["Sc", 0.3339, 0.0022, 0.0646], ["Sc", 0.5824, 0.9056, 0.866], ["N", 0.7031, 0.0743, 0.6491], ["O", 0.633, 0.0809, 0.9185], ["Nb", 0.3509, 0.4947, 0.9056], ["Sc", 0.1715, 0.2394, 0.8874], ["O", 0.4457, 0.7927, 0.6616], ["Nb", 0.5415, 0.0899, 0.5897], ["O", 0.1548, 0.897, 0.7475], ["Sc", 0.0975, 0.0347, 0.6426], ["O", 0.687, 0.0533, 0.3932], ["O", 0.6451, 0.5656, 0.175], ["Nb", 0.972, 0.8892, 0.8473], ["Sc", 0.317, 0.8135, 0.7868], ["O", 0.9893, 0.0859, 0.2573], ["Sc", 0.8142, 0.5595, 0.5873], ["N", 0.9366, 0.0189, 0.7246], ["O", 0.3966, 0.2104, 0.6415], ["O", 0.3936, 0.885, 0.9333], ["O", 0.5456, 0.762, 0.348], ["O", 0.6552, 0.2198, 0.1871], ["O", 0.0266, 0.9166, 0.5192], ["Sc", 0.9911, 0.3601, 0.7084], ["O", 0.7966, 0.7438, 0.2221], ["O", 0.2696, 0.6467, 0.8206], ["O", 0.615, 0.8639, 0.0488], ["Sc", 0.4056, 0.7823, 0.4793], ["Sc", 0.3628, 0.0393, 0.3437], ["Nb", 0.9171, 0.7124, 0.3697], ["N", 0.9678, 0.6436, 0.5187], ["O", 0.5925, 0.7108, 0.8507], ["Sc", 0.6005, 0.4, 0.1275], ["O", 0.9695, 0.519, 0.0402], ["O", 0.7736, 0.5555, 0.4031], ["Sc", 0.5541, 0.6427, 0.6769]]}, "run_times": ["r²SCAN and HSE06 on the channel's crystal in our DFT code (8 atoms): 8 s on 16 vCPUs (Intel Xeon).", "melt, quench and vibrations of the glass with PET-MAD, 6 runs (102 atoms): 1,617 to 5,100 s each on 4 vCPUs (AMD EPYC).", "r²SCAN relaxation of the glass in our DFT code, 6 runs (102 atoms): 180 to 276 s each on 16 vCPUs (AMD EPYC, Intel Xeon).", "levels of the glass in our DFT code, once with HSE06 and twice with dielectric-dependent PBE0, 6 runs (102 atoms): 249 to 385 s each on 16 vCPUs (AMD EPYC, Intel Xeon).", "melt and quench of the insulator on the channel with PET-MAD, 10 runs (281 atoms): 1,028 to 2,969 s each on 16 vCPUs (AMD EPYC).", "r²SCAN relaxation of the stack in our DFT code, 10 runs (377 atoms): 143 to 460 s each on 16 vCPUs (AMD EPYC, Intel Xeon)."]}